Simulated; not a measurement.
{"formula": "CsNbWO6", "space_group": "Imma", "property": "spin–orbit splittings at the band edges", "method": {"name": "r²SCAN with spin–orbit coupling", "program": "dft", "known_error": "In our tests on 11 semiconductors with no atom heavier than tellurium, r²SCAN's split-off energies were typically 5% under the measured ones (in Carrier and Wei, arXiv:cond-mat/0403409), while its gaps are usually too narrow, and its spin splittings have had only one test against measurement (Sakano et al., arXiv:1205.3005)."}, "notes": ["The bands, and so the gap, were made self-consistent with spin–orbit coupling, with no atom moved.", "The crystal has an inversion, which with time reversal keeps every level twofold, so no band's spins are split.", "Coordinates of k are in the reciprocal axes of the conventional cell.", "The remaining notes are on the crystal's structure and ground state.", "In a wide-gap oxide of Ti, V, Nb, Ta, Mo or W, the gap in r²SCAN is typically 0 to 15% below the measured edge of absorption, by our tests.", "With spin–orbit coupling a gap in r²SCAN is usually too narrow, so it needn't be nearer the real one than the gap without."], "values": {"r²SCAN_gap_without_the_coupling_eV": 3.13, "r²SCAN_gap_with_the_coupling_eV": 3.01, "valence_top_at": "near k = (0, 0.67, 0)", "conduction_bottom_at": "Γ", "valence_spin_splitting_meV": 0, "valence_spin_splitting_coefficient_α_eV_Å": 0, "conduction_spin_splitting_meV": 0, "conduction_spin_splitting_coefficient_α_eV_Å": 0}, "measured": ["Measured on CsNbWO6 (alloy, Fd-3m): band gap 3.5 eV (diffuse reflectance)."], "structure": {"cell": {"a": 7.312, "b": 7.383, "c": 10.416}, "sites": [["Cs", "4e", 0, 0.25, 0.6274], ["Nb", "4a", 0, 0, 0], ["W", "4c", 0.25, 0.25, 0.25], ["O", "4e", 0, 0.25, 0.3074], ["O", "4e", 0, 0.25, 0.9372], ["O", "16j", 0.1895, 0.0688, 0.1277]], "relaxed_in": "r²SCAN", "starting_structure": "a calculated one from the Materials Project"}, "ground_state": {"method": "r²SCAN", "program": "dft", "energy_above_hull_meV_per_atom": 0, "magnetic_order": "none"}, "notes_on_the_results": {"notes": ["Without the coupling, neither edge is a threefold level that lies clear of the other bands, so no split-off energy is given."]}, "run_times": {"this_property": ["r²SCAN+SOC single point with band energies (18 atoms, 45 k-points, with a search for the band edges over many further k-points): 18 s on 16 vCPUs (AMD EPYC)."]}}